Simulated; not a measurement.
{"conductor": "TiSi2 (C54)", "space_group": "Fddd (70)", "shape": "a free-standing (010) film with both faces ending in Si that, as cut, lies 0.72 Å above the next layer, of Ti", "atoms_in_the_bare_cut's_repeat": "Ti3Si6", "cover_on_the_upper_face": "F", "nominal_thickness_nm_at_r²SCAN's_lattice": 0.62, "series": ["The (010) films of TiSi2 (C54) with both faces ending in Si that, as cut, lies 0.72 Å above the next layer, of Ti, with F on the upper face", "Covers on the 0.62 nm (010) film of TiSi2 (C54) with both faces ending in Si that, as cut, lies 0.72 Å above the next layer, of Ti"], "about": "The ballistic conductance counts the channels that are open along the current, with the atoms at rest. It's the most that this perfect periodic structure could pass, with ideal contacts, and isn't a resistivity: a real line conducts far less once it's longer than a mean free path, and roughness can scatter its surface's states most.", "method": "Plane-wave PAW DFT in VASP, in r²SCAN, PBEsol and RPBE, at 450 eV, with the datasets F, Si and Ti_pv, about 13 Å of vacuum and no dipole correction. The structure is r²SCAN's, and in PBEsol and RPBE it's scaled evenly to that method's own bulk volume, without being relaxed again. The self-consistent run, which gives the work function, has a Gaussian smearing of 0.06 eV, and k-points that span 60 Å or more. In its fixed potential we took the bands and their slopes at 759 k-points in r²SCAN, on a mesh that is 2 times as fine near the Fermi level. Our own script then continued each level linearly across its cell of that mesh, found the chemical potential at 300 K, and averaged the number of open channels over the electrons' energies. The bulk's values are calculated likewise, along the same direction. The nominal thickness is that of a layer that holds the conductor's atoms at the bulk's mean volume for an atom. The adsorption energy is over the bare film and half of a molecule of F2, at 0 K and with no zero-point energy, so a negative one binds. 1 fΩ m² is 10⁻¹⁵ Ω m², and one quantum is 77.5 µS.", "structure_found_by": "It's a flat cut through the crystal. It keeps r²SCAN's bulk lattice along its plane, in the shortest repeat. PBEsol relaxed all its atoms, both as cut and from a shaken start with no symmetry. The shaken one ended 0.072 eV lower, and r²SCAN then relaxed that. Longer repeats and other packings weren't searched, so it needn't be the lowest form, and a real film might reconstruct or break up. One F atom in each repeat was then set on the upper face at 6 places in turn, and the whole film was shaken and relaxed in PBEsol. Those ended up to 0.03 eV apart, and r²SCAN relaxed the lowest, in any symmetry that it nearly had and that cost it no energy. It did the same for the next that was over 0.02 eV higher, and this is the lower of the two. Other coverages, other orders and starts beneath the face weren't tried. The cover has one atom in each repeat of the bare film, or 4.9 per nm². It's perfectly ordered, so it changes the bands but scatters nothing. Its atoms lie 4.8 Å apart, in rows that are 4.3 Å apart and run at 0° to [100] and 61° to [10-1]. r²SCAN's relaxation has 0.1 eV of smearing, and k-points that span 40 Å or more. With those it also tried a start with parallel moments and one with mixed signs. No moment of 0.1 μB stayed that lowers the cell by 3 meV, so the final runs start with no spin.", "tests": "Our sums gave free electrons' exact conductance within 1% in one, two and three dimensions, but they can miscount at a node or a small gap, usually upwards, unless the mesh there is very fine. Several metals' bulk conductances are within about 1% of those that a second code, our DFT code, gave by another method, and CoSi's and CuAl2's within 3%. A finer mesh moved most tested bulks' by at most about 1%. In seven films, of Cu, Ru, Mo, NiAl, MoP, CoSi and NbAs, a cutoff of 600 eV, 5 Å more vacuum, denser k-points or a finer mesh for the bands moved r²SCAN's conductance by at most 1.1%, its excess energy by 0.4% and its work function by 0.03 eV (0.7%). ", "lab_check": "The conductance hasn't been checked against measurements. The work functions missed our check, on 24 clean faces of ten elements, in films of 1.5 nm or more, against Derry, Kern and Worth's recommended values (as arXiv:1902.07811 quotes them). On average r²SCAN's were 0.28 eV (5.9%) off, PBEsol's 0.20 eV (4.2%) and RPBE's 0.41 eV (8.7%), mostly too low, where our mark was 5%. Their changes between faces were 38 to 43% off, against a mark of 35%, though about 89% had the right sign.", "results": {"r²SCAN": {"ballistic_conductance_along": {"[100]": {"in_quanta_of_2e2_over_h_per_nm_of_width": 2.1, "per_area_of_the_cross_section_per_fOhm_m2": 0.263, "the_bulk's_per_fOhm_m2": 0.669, "over_the_bulk's": 0.393, "over_the_bare_film's": 0.522, "quanta_with_the_chemical_potential_shifted_by_eV": {"-0.2": 2.82, "-0.1": 2.42, "+0.1": 2.46, "+0.2": 3.13}, "conductivity_over_the_bulk's_if_all_states_had_one_lifetime": 0.176}, "[10-1]": {"in_quanta_of_2e2_over_h_per_nm_of_width": 1.9, "per_area_of_the_cross_section_per_fOhm_m2": 0.239, "the_bulk's_per_fOhm_m2": 0.583, "over_the_bulk's": 0.41, "over_the_bare_film's": 0.514, "quanta_with_the_chemical_potential_shifted_by_eV": {"-0.2": 3.04, "-0.1": 2.41, "+0.1": 2.3, "+0.2": 2.79}, "conductivity_over_the_bulk's_if_all_states_had_one_lifetime": 0.17}}, "density_of_states_at_the_chemical_potential_per_eV_and_atom_of_the_conductor": 0.286, "the_bulk's_density_of_states": 0.356, "mean_of_the_two_faces'_work_functions_eV": 5.29, "adsorption_energy_eV_per_atom": -4.45}, "PBEsol": {"lengths_scaled_by": 0.9958, "ballistic_conductance_along": {"[100]": {"in_quanta_of_2e2_over_h_per_nm_of_width": 2.23, "per_area_of_the_cross_section_per_fOhm_m2": 0.281, "the_bulk's_per_fOhm_m2": 0.672, "over_the_bulk's": 0.417, "over_the_bare_film's": 0.558, "quanta_with_the_chemical_potential_shifted_by_eV": {"-0.2": 2.92, "-0.1": 2.43, "+0.1": 2.89, "+0.2": 3.66}, "conductivity_over_the_bulk's_if_all_states_had_one_lifetime": 0.179}, "[10-1]": {"in_quanta_of_2e2_over_h_per_nm_of_width": 1.88, "per_area_of_the_cross_section_per_fOhm_m2": 0.236, "the_bulk's_per_fOhm_m2": 0.586, "over_the_bulk's": 0.403, "over_the_bare_film's": 0.516, "quanta_with_the_chemical_potential_shifted_by_eV": {"-0.2": 3.07, "-0.1": 2.37, "+0.1": 2.49, "+0.2": 3.24}, "conductivity_over_the_bulk's_if_all_states_had_one_lifetime": 0.16}}, "density_of_states_at_the_chemical_potential_per_eV_and_atom_of_the_conductor": 0.334, "the_bulk's_density_of_states": 0.38, "mean_of_the_two_faces'_work_functions_eV": 5.21, "adsorption_energy_eV_per_atom": -4.23}, "RPBE": {"lengths_scaled_by": 1.0101, "ballistic_conductance_along": {"[100]": {"in_quanta_of_2e2_over_h_per_nm_of_width": 2.21, "per_area_of_the_cross_section_per_fOhm_m2": 0.275, "the_bulk's_per_fOhm_m2": 0.661, "over_the_bulk's": 0.415, "over_the_bare_film's": 0.555, "quanta_with_the_chemical_potential_shifted_by_eV": {"-0.2": 2.99, "-0.1": 2.44, "+0.1": 2.75, "+0.2": 3.53}, "conductivity_over_the_bulk's_if_all_states_had_one_lifetime": 0.183}, "[10-1]": {"in_quanta_of_2e2_over_h_per_nm_of_width": 1.92, "per_area_of_the_cross_section_per_fOhm_m2": 0.238, "the_bulk's_per_fOhm_m2": 0.576, "over_the_bulk's": 0.414, "over_the_bare_film's": 0.526, "quanta_with_the_chemical_potential_shifted_by_eV": {"-0.2": 3.14, "-0.1": 2.47, "+0.1": 2.49, "+0.2": 3.12}, "conductivity_over_the_bulk's_if_all_states_had_one_lifetime": 0.169}}, "density_of_states_at_the_chemical_potential_per_eV_and_atom_of_the_conductor": 0.34, "the_bulk's_density_of_states": 0.397, "mean_of_the_two_faces'_work_functions_eV": 5.09, "adsorption_energy_eV_per_atom": -4.08}}, "agreement_on_the_conductance_per_area": {"[100]": {"range_across_methods_as_percent_of_their_mean": 6, "it_is": "below the bulk's in every method"}, "[10-1]": {"range_across_methods_as_percent_of_their_mean": 1, "it_is": "below the bulk's in every method"}}, "inside_the_film": {"about": "In r²SCAN. The shares of the conductance along [100] weigh each state by its projections on the atoms' spheres, which favour d orbitals.", "layers": 9, "spacings_of_the_top_layers_in_the_bulk_and_here_A": [[0.72, 0.433], [0.72, 1.033], [0.618, 0.398]], "the_cover": {"atoms_per_nm2": 4.9, "height_over_the_conductor's_highest_atom_A": 1.33, "bonds_within_1.25_times_its_shortest_A": {"Ti": [1.8]}, "percent_of_the_conductance": 1.1}, "percent_of_the_conductance_by_layer_from_the_top": [["Si", 3.2], ["Ti", 20.9], ["Si", 2.8], ["Si", 1.3], ["Ti", 29.7], ["Si", 2.8], ["Si", 2.1], ["Ti", 30.5], ["Si", 5.7]]}, "structure_in_r²SCAN": {"repeat_A": [[4.7813, 0.0, 0.0], [2.3906, 4.2622, 0.0]], "currents'_directions": {"[100]": [1.0, 0.0, 0.0], "[10-1]": [0.489, 0.872, 0.0]}, "atoms_A": [["Si", -1.164, 2.317, 7.661], ["Ti", 2.332, 4.392, 8.285], ["Si", 1.164, 2.228, 8.913], ["Si", -0.055, 4.351, 9.228], ["Ti", -1.236, 2.219, 10.331], ["Si", 2.341, 4.326, 11.013], ["Si", 1.239, 2.291, 11.411], ["Ti", -0.111, 4.349, 12.444], ["Si", -0.332, 1.5, 12.877], ["F", 2.022, -0.163, 14.21]]}, "run_times": ["r²SCAN relaxation of a bulk crystal, in VASP, 2 runs (6 atoms): 101 to 345 s each on 16 vCPUs (AMD EPYC).", "r²SCAN bands of a bulk crystal, in VASP (6 atoms): 865 s on 32 vCPUs (AMD EPYC).", "PBEsol relaxation of a bulk crystal, in VASP, 2 runs (6 atoms): 52 to 232 s each on 16 vCPUs (AMD EPYC).", "PBEsol bands of a bulk crystal, in VASP (6 atoms): 338 s on 32 vCPUs (Intel Xeon).", "RPBE relaxation of a bulk crystal, in VASP, 2 runs (6 atoms): 48 to 154 s each on 16 vCPUs (AMD EPYC).", "RPBE bands of a bulk crystal, in VASP (6 atoms): 447 s on 32 vCPUs (AMD EPYC).", "PBEsol relaxation of a film, in VASP, 10 runs (9 to 10 atoms): 118 to 1,136 s each on 16 vCPUs (AMD EPYC, Intel Xeon).", "r²SCAN relaxation of a film, in VASP, 3 runs (9 to 10 atoms): 1,141 to 1,983 s each on 16 vCPUs (AMD EPYC, Intel Xeon).", "r²SCAN single point of a film, in VASP, 7 runs (9 to 10 atoms): 353 to 1,650 s each on 16 vCPUs (AMD EPYC, Intel Xeon).", "r²SCAN bands of a film, in VASP, 2 runs (9 to 10 atoms): 2,194 to 5,950 s each on 16 vCPUs (AMD EPYC).", "r²SCAN single point of a bulk crystal, in VASP (6 atoms): 340 s on 16 vCPUs (Intel Xeon).", "PBEsol bands of a film, in VASP, 2 runs (9 to 10 atoms): 547 to 752 s each on 16 vCPUs (AMD EPYC, Intel Xeon).", "PBEsol single point of a bulk crystal, in VASP (6 atoms): 124 s on 16 vCPUs (AMD EPYC).", "RPBE bands of a film, in VASP, 2 runs (9 to 10 atoms): 697 to 755 s each on 16 vCPUs (AMD EPYC, Intel Xeon).", "RPBE single point of a bulk crystal, in VASP (6 atoms): 113 s on 16 vCPUs (AMD EPYC).", "PBEsol relaxation of a film, in VASP, which ended unfinished, 4 runs (10 atoms): 1,429 to 1,906 s each on 16 vCPUs (AMD EPYC).", "r²SCAN relaxation of a molecule, in VASP, 2 runs (2 atoms): 22 to 31 s each on 16 vCPUs (AMD EPYC).", "r²SCAN single point of a molecule, in VASP (2 atoms): 42 s on 16 vCPUs (AMD EPYC).", "PBEsol single point of a film, in VASP (9 atoms): 241 s on 16 vCPUs (Intel Xeon).", "PBEsol relaxation of a molecule, in VASP, 2 runs (2 atoms): 6 to 47 s each on 16 vCPUs (AMD EPYC).", "PBEsol single point of a molecule, in VASP (2 atoms): 12 s on 16 vCPUs (AMD EPYC).", "RPBE single point of a film, in VASP (9 atoms): 279 s on 16 vCPUs (AMD EPYC).", "RPBE relaxation of a molecule, in VASP, 2 runs (2 atoms): 8 to 17 s each on 16 vCPUs (AMD EPYC).", "RPBE single point of a molecule, in VASP (2 atoms): 12 s on 16 vCPUs (AMD EPYC)."]}